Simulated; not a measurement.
{"formula": "UZrPN2", "space_group": "P3m1", "property": "magnetic ground state among collinear orders", "method": {"name": "r²SCAN", "program": "dft", "known_error": "On compounds of Ce, Yb and the actinides in our tests, it told rightly whether a magnet has a net moment or is an antiferromagnet in 29 of 41, and gave moments to 30 of 43 that have no magnetic order. Its competing phases and elements may have used any of our builds. Put on one zero, their energies agreed within 0.13 meV per atom in nine of ten, but about one magnetic run in fifty ended in another state."}, "notes": ["The moments are spins alone, and a site's is that within a sphere whose radius is about 0.4 of its atom's shortest bond.", "A label such as N1 counts that element's sites, in the structure's order.", "The values with spin–orbit coupling rest on a further run, with no atom moved and the spins started along c. All the others leave it out. A small change in an actinide's spin doesn't show that the coupling matters little.", "A partly filled 5f shell has several states in r²SCAN, and a calculation can end in one that is up to 0.1 eV per atom above the lowest, with another gap and another ranking of the magnetic orders. In our tests, r²SCAN's volumes for metals with moments on uranium ran from 4% too small to 7% too large. In our tests against measurement, r²SCAN bound U₂N₃ too strongly, by 0.12 to 0.15 eV per atom, though it had UN's formation energy right.", "The moments on uranium are the spins alone, without the orbital moment, which opposes the spin and is usually as large or larger. The real moments on uranium, and their order, may be quite different, and in many such metals they vanish.", "DFT can miss strong correlation in the 5f bands of uranium, so the real states at the Fermi level may be quite different.", "r²SCAN can give a metal moments that are too large, or that the real one lacks, and can choose the wrong order."], "caution": "Some of these results are doubtful; see the notes after them.", "values": {"magnetic_order": "antiferromagnetic", "kind_of_order_is_decided_in_this_method": false, "net_moment_μB_per_formula_unit": 0.0, "site_moments_μB": {"U": [0.83, -0.83], "P": [0.06, -0.06], "N1": [0.04, -0.04], "N2": [0.06, -0.06]}, "with_spin_orbit": {"sizes_of_spin_moments_μB": {"U": 0.75}}, "without_it_on_the_same_k_points": {"sizes_of_spin_moments_μB": {"U": 0.83}}, "list_of_orders": [{"order": "the ground state's order (spins opposed in none of the U–U pairs at 3.74 Å, all at 6.40 Å and none at 6.47 Å)", "energy_meV_per_magnetic_atom": -0.7}, {"order": "spins opposed in none of the U–U pairs at 3.74 Å, half at 6.40 Å and none at 6.47 Å", "energy_meV_per_magnetic_atom": -0.3}, {"order": "parallel spins", "energy_meV_per_magnetic_atom": 0}, {"order": "spins opposed in 1/3 of the U–U pairs at 3.74 Å, all at 6.40 Å and 2/3 at 6.47 Å", "energy_meV_per_magnetic_atom": 41}]}, "structure": {"cell": {"a": 3.737, "c": 6.402}, "sites": [["U", "1a", 0, 0, 0], ["Zr", "1b", "1/3", "2/3", 0.426], ["P", "1c", "2/3", "1/3", 0.7087], ["N", "1a", 0, 0, 0.3382], ["N", "1b", "1/3", "2/3", 0.0805]], "relaxed_in": "r²SCAN", "starting_structure": "a calculated one, made by putting other elements into a structure from the Materials Project or the Crystallography Open Database and relaxing it with the learned potential PET-OMat"}, "ground_state": {"method": "r²SCAN", "program": "dft", "energy_above_hull_meV_per_atom": 16}, "notes_on_the_results": {"notes": ["By their coarse meshes of k-points, the list's energies can be several meV off.", "The magnetic order is undecided, since the lowest states are too close to rank with confidence. One of them has a net moment of 1.0 μB per formula unit, and the values are for another. Spins are parallel out to 3.74 Å, and opposed in all of the U–U pairs at 6.40 Å and in none at 6.47 Å. The spins form alternating (001) layers, 6.4 Å apart.", "This is the lowest state found from nine collinear starts. The list's distances and energies, per U, are from rougher runs with fewer k-points, on the structure relaxed from parallel spins. With the full k-points, and relaxed only where that promised a gain, this state lies 1.4 meV per U below parallel spins. Relaxing this order promised next to no gain, so its structure is the one to which the parallel start relaxed. The list leaves out further states, from +79 up.", "Spin–orbit coupling takes the ground state's density of states at the Fermi level from 0.18 to 0.32 per eV per atom."]}}